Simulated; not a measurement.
{"material": "amorphous SiO₂/largely crystalline HfO₂ with an oxide layer of 50% Be and 50% Mg", "family": "dipole layers between amorphous silica and largely crystalline hafnia", "design": {"dopant": "Mg", "codopant": "Be", "share": 50}, "added_cations_1e14_per_cm2": {"Be": 3.63, "Mg": 3.63}, "method": "Learned potentials made this structure. NEP89 quenched the two films, and PET-MAD relaxed them, and then, with every mass set to 25 u, melted the middle of the stack at 5000 K, held it at 3200 K for 4.5 ps, cooled it to 1400 K in 9 ps and then to 100 K, and relaxed it. r²SCAN at 500 eV (PAW, Γ point, dipole correction) then relaxed it for up to 12 steps, towards 0.12 eV/Å. Atoms tagged 0 stayed where the potentials put them, and those tagged 2 moved as one body. The undoped stacks' and crystalline oxides' values were calculated beforehand in the DFT code, with the same PAW files. A threshold shift is the vacuum step of a blank, which is the same stack with a layer of HfO₂, less this stack's.", "check_against_measurements": "This method missed its check: for six elements, differences between mean shifts were 0.32 V off, where 0.25 was allowed and predicting no change gives 0.44. That supports a large change's direction, and not its size. The other quantities are unchecked. No measured shift was compared for Be.", "limits": "There is no silicon channel, gate metal or fixed charge, and the layer was put at the interface by hand. The potentials have no explicit long-range electrostatics. PET-MAD's energies favour large dipoles more than r²SCAN's do, so it probably exaggerates differences between layers. The slab's free faces can set its gap. The melt's height is fixed by an assumed volume for each oxide, which the added thickness mostly repeats.", "note": "This is one small glass. Its step scatters from glass to glass by 0.6 to 1.2 V, depending on the layer, so only the mean of many is a prediction. A state's shares are as the DFT code divides it among the atoms, and another division would give other shares.", "zero_of_the_shifts": "The blank only adds HfO₂ to HfO₂, which should shift nothing, yet its vacuum step lies 0.26 ± 0.05 V from that of the stack with no layer, for an unknown cause. So the zero of these shifts is unsure by about that much, and those from the blank were mostly more negative than the measured ones. This layer's mean shift is negative from the blank and positive from the stack with no layer, so the calculation doesn't show which way it moves a threshold.", "threshold_shift_of_all_cells_V": {"mean": -0.134, "standard_error": 0.073, "cells": 125, "mean_from_the_stack_with_no_layer": 0.137}, "r2SCAN": {"vacuum_step_hafnia_less_silica_eV": -2.393, "slab_gap_eV": 3.798, "highest_filled_state_shares": {"O": 0.95, "Si": 0.04, "Hf": 0.0, "Be": 0.0, "Mg": 0.01}, "lowest_empty_state_shares": {"O": 0.39, "Si": 0.0, "Hf": 0.61, "Be": 0.0, "Mg": 0.0}, "threshold_shift_V": 0.498, "largest_force_left_eV_per_angstrom": 0.111, "dopants": {"Be": {"effective_coordination_number": 2.91, "oxygen_bond_angstrom": 1.564, "share_of_its_oxygens_on_Si": 0.67, "share_of_its_oxygens_on_Hf": 0.58}, "Mg": {"effective_coordination_number": 3.95, "oxygen_bond_angstrom": 2.048, "share_of_its_oxygens_on_Si": 0.69, "share_of_its_oxygens_on_Hf": 0.5}}, "Si_O_Si_bridges": 39, "oxygens_on_one_Si": 18, "O_O_bonds": 0}, "structure_from_the_learned_potentials": {"cell_angstrom": [10.5, 10.5, 28.0], "elements": "O O O O Si Si O Si Si Si Si O O Si O O O O Si O O O Si O O O Si Si O Si Si Si Si O O O O Si O O O Si O Si O O O O Si O O O O O O Si Si O Si O O O O O Si O O O O Si O O Hf O O O O O O O O O O O O O O Hf O Hf O Hf O O Hf O O O O O Hf Hf O Hf O O O O O Hf O Hf Hf Hf O Hf O Hf O Hf O O O O O O Hf Hf Hf O Hf O O O Hf Hf Hf O O O O Hf Hf O O O O Be Be O Be Be Mg O O Mg Mg O O Mg", "tags": "1110011010111111010010010010010001010111011110111000001101001110101001011121111211222112221122121211212122222221122212121212111222121121211211121111111111111111", "positions_angstrom": [[2.864, 2.485, 12.403], [8.695, 6.403, 15.73], [9.947, 5.202, 13.864], [1.158, 9.436, 7.36], [10.282, 9.322, 8.166], [6.646, 7.566, 12.29], [5.348, 3.151, 11.381], [3.871, 9.848, 6.674], [0.418, 3.923, 14.235], [7.702, 5.45, 6.625], [3.75, 0.247, 9.554], [4.046, 6.833, 10.902], [1.291, 5.658, 11.23], [9.047, 8.837, 13.36], [2.71, 7.257, 13.343], [9.497, 9.188, 11.902], [6.388, 6.367, 6.426], [1.377, 3.116, 10.377], [8.786, 3.986, 9.018], [4.925, 8.612, 6.504], [10.166, 4.679, 9.372], [4.45, 1.598, 8.995], [5.206, 7.167, 7.187], [7.065, 1.076, 11.307], [5.641, 7.363, 8.752], [8.546, 9.056, 5.586], [3.932, 6.594, 12.503], [4.771, 2.083, 7.482], [7.656, 3.997, 5.891], [1.182, 4.691, 9.988], [1.164, 9.407, 5.748], [3.706, 4.853, 8.082], [9.131, 0.048, 5.989], [4.88, 4.976, 9.258], [3.899, 6.18, 7.147], [7.909, 3.399, 10.28], [9.299, 10.493, 7.618], [6.832, 3.359, 14.254], [0.4, 0.99, 11.615], [6.728, 9.108, 11.849], [9.624, 7.906, 7.705], [1.084, 10.091, 10.956], [3.974, 4.988, 12.852], [6.868, 2.759, 11.353], [4.793, 10.192, 10.644], [0.422, 7.996, 5.34], [2.319, 0.411, 10.241], [6.602, 6.499, 11.037], [5.323, 6.374, 9.984], [3.931, 3.467, 7.25], [6.352, 2.299, 7.35], [4.395, 0.877, 6.439], [0.125, 0.099, 5.282], [2.744, 9.601, 5.489], [8.706, 10.3, 14.031], [1.377, 2.386, 11.809], [9.46, 7.758, 6.07], [1.686, 9.204, 12.121], [7.792, 2.586, 6.696], [8.871, 6.288, 5.85], [4.869, 6.226, 15.572], [7.534, 3.036, 12.829], [7.98, 7.461, 13.29], [8.246, 1.367, 5.707], [5.844, 10.482, 11.831], [8.867, 2.793, 7.908], [0.337, 3.049, 12.879], [2.251, 5.004, 8.781], [7.91, 5.144, 8.231], [9.701, 7.66, 15.857], [3.472, 9.816, 8.262], [0.178, 9.509, 9.717], [1.432, 2.56, 17.148], [3.098, 9.481, 19.009], [1.446, 9.494, 22.715], [5.598, 9.606, 18.715], [0.701, 4.426, 17.582], [8.193, 0.731, 17.133], [5.69, 8.961, 15.635], [6.689, 5.996, 22.718], [5.654, 0.838, 16.814], [5.286, 7.303, 13.125], [1.761, 7.744, 20.898], [9.504, 9.499, 22.665], [9.5, 6.003, 22.672], [5.477, 2.447, 18.819], [0.124, 2.861, 15.436], [5.541, 0.746, 22.286], [4.291, 4.254, 20.705], [8.133, 6.0, 21.196], [0.449, 7.626, 16.878], [4.409, 7.851, 18.613], [4.291, 0.747, 20.7], [7.016, 4.248, 20.902], [6.813, 5.758, 16.52], [7.016, 0.748, 20.902], [3.582, 5.976, 18.955], [4.247, 6.006, 22.663], [8.87, 6.102, 18.988], [8.71, 8.618, 16.745], [5.545, 4.248, 22.29], [4.306, 0.747, 18.517], [7.015, 7.748, 20.904], [4.144, 4.053, 18.498], [1.764, 0.746, 20.898], [9.543, 0.748, 20.712], [9.503, 2.498, 22.667], [6.69, 9.498, 22.718], [1.761, 4.25, 20.892], [2.879, 9.496, 21.182], [4.248, 9.499, 22.655], [9.706, 0.629, 18.549], [1.886, 9.539, 16.836], [0.298, 0.746, 22.293], [9.542, 4.25, 20.713], [5.54, 7.747, 22.29], [1.844, 4.698, 14.43], [0.299, 4.247, 22.293], [7.191, 4.952, 14.534], [0.296, 7.745, 22.296], [0.249, 2.312, 18.752], [1.445, 5.993, 22.716], [8.315, 9.442, 19.07], [1.446, 2.5, 22.709], [8.089, 4.256, 17.227], [2.932, 2.489, 18.996], [6.976, 2.483, 17.421], [2.881, 5.998, 21.184], [8.131, 9.498, 21.194], [4.248, 2.499, 22.654], [9.584, 4.189, 18.588], [6.69, 2.498, 22.714], [2.944, 0.784, 16.976], [0.345, 0.646, 16.73], [8.133, 2.498, 21.192], [9.651, 7.978, 18.634], [2.88, 2.499, 21.18], [5.639, 4.248, 17.102], [8.272, 2.454, 19.045], [9.543, 7.745, 20.712], [3.147, 3.702, 16.672], [3.838, 4.607, 14.976], [6.854, 9.558, 17.173], [4.29, 7.746, 20.702], [5.245, 0.393, 13.224], [5.21, 3.242, 14.423], [0.448, 9.495, 18.682], [4.066, 3.429, 12.161], [8.564, 5.722, 14.296], [7.55, 2.41, 15.34], [4.656, 7.792, 15.8], [2.212, 8.819, 13.49], [8.939, 0.56, 12.041], [6.235, 7.304, 17.69], [2.224, 9.476, 14.9], [1.017, 6.249, 12.984], [4.81, 0.189, 15.044], [3.507, 8.144, 16.84], [10.165, 8.089, 14.357], [9.269, 1.193, 15.408]]}, "structure_after_r2SCAN": {"cell_angstrom": [10.5, 10.5, 28.0], "elements": "O O O O Si Si O Si Si Si Si O O Si O O O O Si O O O Si O O O Si Si O Si Si Si Si O O O O Si O O O Si O Si O O O O Si O O O O O O Si Si O Si O O O O O Si O O O O Si O O Hf O O O O O O O O O O O O O O Hf O Hf O Hf O O Hf O O O O O Hf Hf O Hf O O O O O Hf O Hf Hf Hf O Hf O Hf O Hf O O O O O O Hf Hf Hf O Hf O O O Hf Hf Hf O O O O Hf Hf O O O O Be Be O Be Be Mg O O Mg Mg O O Mg", "tags": "1110011010111111010010010010010001010111011110111000001101001110101001011121111211222112221122121211212122222221122212121212111222121121211211121111111111111111", "positions_angstrom": [[2.88, 2.385, 12.344], [8.679, 6.205, 15.674], [9.946, 4.993, 13.856], [1.158, 9.436, 7.36], [10.282, 9.322, 8.166], [6.678, 7.442, 12.237], [5.382, 3.024, 11.328], [3.871, 9.848, 6.674], [0.427, 3.716, 14.156], [7.702, 5.45, 6.625], [3.786, 0.229, 9.543], [4.069, 6.778, 10.88], [1.346, 5.508, 11.266], [9.092, 8.644, 13.265], [2.753, 7.115, 13.335], [9.573, 8.998, 11.822], [6.388, 6.367, 6.426], [1.386, 3.014, 10.287], [8.786, 3.986, 9.018], [4.925, 8.612, 6.504], [10.167, 4.66, 9.398], [4.45, 1.598, 8.995], [5.206, 7.167, 7.187], [7.098, 0.944, 11.238], [5.641, 7.363, 8.752], [8.546, 9.056, 5.586], [3.967, 6.464, 12.466], [4.771, 2.083, 7.482], [7.656, 3.997, 5.891], [1.196, 4.614, 9.976], [1.164, 9.407, 5.748], [3.706, 4.853, 8.082], [9.131, 0.048, 5.989], [4.899, 4.94, 9.232], [3.899, 6.18, 7.147], [7.924, 3.345, 10.26], [9.299, 10.493, 7.618], [6.818, 3.133, 14.176], [0.424, 0.864, 11.586], [6.767, 8.976, 11.765], [9.624, 7.906, 7.705], [1.153, 9.993, 10.946], [4.0, 4.854, 12.782], [6.9, 2.63, 11.291], [4.85, 10.103, 10.568], [0.422, 7.996, 5.34], [2.377, 0.371, 10.284], [6.631, 6.383, 10.986], [5.344, 6.332, 9.95], [3.931, 3.467, 7.25], [6.352, 2.299, 7.35], [4.395, 0.877, 6.439], [0.125, 0.099, 5.282], [2.744, 9.601, 5.489], [8.734, 10.095, 13.936], [1.406, 2.266, 11.713], [9.46, 7.758, 6.07], [1.767, 9.11, 12.115], [7.792, 2.586, 6.696], [8.871, 6.288, 5.85], [4.853, 5.956, 15.498], [7.565, 2.86, 12.773], [8.003, 7.326, 13.222], [8.246, 1.367, 5.707], [5.882, 10.35, 11.771], [8.867, 2.793, 7.908], [0.352, 2.932, 12.762], [2.251, 5.004, 8.781], [7.91, 5.144, 8.231], [9.691, 7.46, 15.755], [3.472, 9.816, 8.262], [0.229, 9.47, 9.705], [1.412, 2.294, 17.039], [3.04, 9.201, 18.863], [1.404, 9.223, 22.601], [5.547, 9.343, 18.606], [0.684, 4.167, 17.489], [8.144, 0.482, 17.028], [5.619, 8.673, 15.558], [6.646, 5.724, 22.604], [5.584, 0.569, 16.709], [5.328, 7.162, 13.087], [1.718, 7.472, 20.784], [9.462, 9.227, 22.552], [9.458, 5.732, 22.559], [5.43, 2.183, 18.728], [0.154, 2.6, 15.317], [5.499, 0.475, 22.173], [4.249, 3.982, 20.591], [8.091, 5.728, 21.082], [0.439, 7.398, 16.774], [4.385, 7.57, 18.499], [4.248, 0.475, 20.586], [6.974, 3.977, 20.788], [6.805, 5.506, 16.455], [6.973, 0.476, 20.788], [3.525, 5.711, 18.868], [4.204, 5.735, 22.549], [8.818, 5.832, 18.874], [8.71, 8.437, 16.625], [5.503, 3.976, 22.176], [4.289, 0.498, 18.415], [6.973, 7.476, 20.791], [4.093, 3.798, 18.386], [1.722, 0.475, 20.784], [9.501, 0.476, 20.598], [9.46, 2.226, 22.553], [6.647, 9.226, 22.604], [1.719, 3.978, 20.779], [2.836, 9.224, 21.068], [4.206, 9.227, 22.541], [9.657, 0.352, 18.426], [1.898, 9.283, 16.814], [0.256, 0.474, 22.179], [9.5, 3.978, 20.599], [5.498, 7.476, 22.177], [1.835, 4.517, 14.368], [0.257, 3.975, 22.18], [7.191, 4.718, 14.494], [0.254, 7.473, 22.182], [0.197, 2.038, 18.617], [1.403, 5.721, 22.602], [8.271, 9.165, 18.959], [1.403, 2.228, 22.595], [8.087, 3.977, 17.102], [2.885, 2.242, 18.908], [6.924, 2.223, 17.319], [2.839, 5.726, 21.071], [8.089, 9.226, 21.08], [4.206, 2.227, 22.54], [9.552, 3.916, 18.472], [6.647, 2.226, 22.6], [2.878, 0.551, 16.944], [0.313, 0.343, 16.614], [8.091, 2.226, 21.079], [9.61, 7.715, 18.521], [2.838, 2.228, 21.066], [5.636, 4.018, 17.075], [8.226, 2.187, 18.941], [9.501, 7.473, 20.598], [3.139, 3.42, 16.564], [3.818, 4.37, 14.872], [6.792, 9.31, 17.043], [4.248, 7.474, 20.588], [5.275, 0.202, 13.176], [5.198, 3.047, 14.318], [0.408, 9.227, 18.607], [4.1, 3.306, 12.088], [8.571, 5.438, 14.304], [7.51, 2.166, 15.258], [4.594, 7.506, 15.686], [2.337, 8.692, 13.452], [8.971, 0.358, 11.925], [6.218, 7.051, 17.622], [2.545, 9.386, 14.85], [1.042, 6.087, 13.016], [4.556, -0.2, 14.908], [3.449, 7.818, 16.749], [10.214, 7.886, 14.272], [9.234, 0.954, 15.307]]}, "run_times": ["melt and quench of 2 cells with the learned potential PET-MAD, 64 runs (160 atoms): 2,148 to 7,943 s each on 4 vCPUs (AMD EPYC, Intel Xeon).", "r²SCAN relaxation, 126 runs (160 atoms): 101 to 791 s each on 16 vCPUs (AMD EPYC, Intel Xeon).", "HSE06 single point, 4 runs (160 atoms): 426 to 880 s each on 16 vCPUs (AMD EPYC, Intel Xeon)."]}